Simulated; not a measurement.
{"material": "amorphous Ge₂₅Sb₁₅Se₆₀", "nominal_atomic_percent": {"Ge": 25.0, "Sb": 15.0, "Se": 60.0}, "how_its_cells_were_made": "A learned potential (a NEP) cooled 6 melts of about 100 atoms (starting temperature 1200 K) at 0.7 K/ps, under 0.3 GPa, and another, PET-MAD, annealed them. VASP, in r²SCAN+rVV10 without spin, then relaxed each glass's atoms and volume at 0 K. The melts were cooled under a load, which was chosen to bring six trial glasses near their measured densities. So fast a quench leaves more disorder than a real glass has, and the composition may really crystallise or unmix.", "cell": "Number 1 of 6. One cell's values scatter about the glass's.", "atoms_in_the_cell": {"Ge": 24, "Sb": 14, "Se": 58}, "structure": {"method": "A learned potential's quench, last relaxed in r²SCAN+rVV10 by our DFT code.", "cubic_cell_side_angstrom": 14.218, "positions_angstrom": {"Ge": [[8.12, 6.11, 6.89], [13.8, 6.73, 8.71], [3.08, 10.16, 13.95], [10.53, 8.86, 12.19], [9.43, 13.75, 10.29], [5.92, 5.46, 9.77], [10.05, 6.94, 1.06], [11.49, 10.35, 1.08], [9.73, 3.03, 0.65], [6.38, 3.04, 6.76], [8.53, 1.47, 8.88], [3.49, 12.84, 11.9], [10.57, 3.56, 6.12], [6.57, 11.16, 4.85], [0.17, 4.64, 11.52], [0.17, 9.57, 7.53], [11.76, 11.47, 9.92], [5.41, 8.21, 6.52], [0.2, 8.5, 1.97], [13.74, 12.66, 1.35], [13.57, 3.13, 8.28], [9.02, 0.08, 5.95], [1.44, 5.56, 0.54], [1.87, 0.82, 1.48]], "Sb": [[3.79, 3.19, 3.52], [6.49, 0.17, 3.26], [4.89, 1.56, 9.19], [1.61, 10.19, 5.28], [7.45, 9.31, 9.43], [2.43, 6.04, 11.29], [10.96, 0.04, 14.1], [3.67, 7.53, 3.03], [4.1, 4.01, 12.53], [12.96, 0.82, 5.09], [6.99, 9.44, 1.24], [0.95, 13.65, 9.55], [3.43, 10.95, 8.9], [6.59, 0.64, 13.55]], "Se": [[8.61, 2.4, 5.23], [13.43, 11.74, 8.18], [12.52, 8.11, 7.27], [8.12, 4.98, 8.98], [12.6, 5.97, 10.59], [6.03, 8.77, 3.68], [1.49, 11.67, 11.26], [7.36, 13.88, 7.58], [10.18, 5.86, 5.78], [2.77, 7.81, 5.53], [8.9, 7.71, 10.92], [8.24, 8.5, 7.01], [10.75, 2.37, 12.82], [13.61, 0.36, 14.2], [9.79, 10.6, 13.63], [4.45, 1.34, 1.77], [1.28, 12.96, 2.84], [11.19, 14.16, 6.85], [4.6, 1.83, 5.6], [2.52, 9.74, 2.23], [3.96, 12.58, 14.15], [10.89, 8.59, 2.6], [0.6, 4.97, 7.49], [1.48, 7.42, 13.28], [4.84, 12.51, 3.87], [14.1, 4.01, 13.82], [11.82, 13.58, 10.98], [1.35, 8.28, 9.19], [11.19, 3.23, 8.4], [7.38, 3.0, 0.44], [11.62, 12.29, 2.44], [0.39, 1.35, 7.07], [12.41, 3.32, 4.71], [7.46, 13.25, 1.14], [11.46, 7.05, 13.39], [5.22, 7.7, 9.18], [2.67, 13.11, 7.68], [5.11, 8.76, 13.86], [10.42, 1.31, 2.1], [12.47, 9.52, 10.99], [13.68, 9.43, 4.16], [6.88, 2.05, 10.67], [2.98, 0.87, 11.16], [6.29, 5.28, 5.64], [5.43, 10.66, 7.18], [9.58, 11.58, 9.02], [5.21, 12.0, 10.47], [10.67, 4.83, 1.93], [3.72, 4.86, 0.71], [8.75, 12.83, 4.19], [4.07, 4.12, 8.98], [8.2, 13.17, 12.25], [1.35, 2.43, 3.34], [6.15, 5.57, 12.09], [14.08, 2.5, 10.52], [13.63, 10.64, 0.02], [7.73, 6.98, 0.77], [0.98, 6.12, 2.78]]}}, "density": {"method": "The volume that VASP's r²SCAN+rVV10 gave after the learned potential's quench.", "known_error": "It was about 4% under the measured density in 32 chalcogenide glasses and films.", "g_per_cm3": 4.64}, "thermal_conductivity": {"method": "Calculated by the harmonic theory of Allen and Feldman, in r²SCAN+rVV10 without spin, by our plane-wave PAW DFT code. That relaxed the cell's atoms again at its volume, to 0.003 eV/Å, and found its force constants by perturbation theory, at 300 eV and Γ. They were interpolated to 4×4×4 wavevectors, with the long-ranged forces of the Born charges. A mode's diffusivity sums its couplings to the others by the heat flux, and we gave that sum's delta function a Gaussian's standard deviation of 0.39 meV, which is four spacings of the lower half of the modes. The modes have Bose–Einstein statistics, and the structure is frozen at every temperature. Anharmonicity, the long free paths of sound waves, any electrons' heat and a film's interfaces are left out.", "known_error": "It usually reads low, and it failed its check on changes. For about 35 chalcogenide glasses and films at room temperature, it gave a median of about 0.75 of the measured value, and 0.6 to 1.15 for eight in ten. Most bulk selenides read about 0.7, as did Ge₂Sb₂Te₅, the best-measured film, while one laboratory's films and two Te-rich glasses mostly read high. It followed the changes among bulk Ge–Ga–Se glasses, but among like tellurides it did worse than assuming none. Other temperatures are unchecked, and many such glasses soften or crystallise below 600 K.", "at_300_k_w_per_m_k": 0.158, "along_x_y_and_z_at_300_k_w_per_m_k": [0.154, 0.168, 0.152], "by_temperature_w_per_m_k": {"100 K": 0.14, "150 K": 0.15, "200 K": 0.154, "250 K": 0.157, "300 K": 0.158, "400 K": 0.159, "500 K": 0.16, "600 K": 0.16}}, "dielectric_response": {"method": "Perturbation theory in r²SCAN+rVV10 by our DFT code, on one shifted k-point, with the ions' part from the harmonic modes at Γ. One soft mode can dominate that part in a cell.", "known_error": "These weren't checked against measurements, and defect levels in a quenched cell's gap can inflate them. In 99 chalcogenide cells the electronic constant was a median 6% above that of a method in VASP, and the static one 9%.", "electronic_dielectric_constant": 8.64, "static_dielectric_constant": 18.4, "mean_born_charges_e": {"Ge": 2.45, "Sb": 2.77, "Se": -1.68}}, "run_times": ["r²SCAN+rVV10 relaxation, perturbation theory with a field and Allen–Feldman sums in our DFT code (96 atoms): 918 s on 16 vCPUs (AMD EPYC)."]}